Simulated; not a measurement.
{"material": "P-6m2 WN(0001) on Pm-3m YB₆(111)", "family": "joints between two conductors", "design": {"substrate": "YB6", "film": "WN", "fit": 1}, "method": "One abrupt interface between two stoichiometric slabs in vacuum, at 0 K, with the film strained to the substrate. Indices are on the axes of each space group's standard setting. Each crystal was relaxed beforehand in r²SCAN+rVV10 in VASP. The learned potential PET-MAD ranked its faces and endings, and with D3 chose the arrangement, and but for magnetic metals and some other magnets set the film's thinning and inner displacements and each slab's far face, which DFT holds as they are. r²SCAN+rVV10 in our DFT code (PAW, 480 eV, dipole correction) relaxed up to 6 Å on each side of the interface, and the same atoms of each slab alone, for up to three pairs of endings. The values are those of the pair with the highest work of separation less the cost of its two cuts, which is the potential's less what the bare slabs gain in DFT.", "check_against_measurements": {"summary": "The works were compared with published values for 30 pairs. The 6 pairs of solid elements, whose values rest on estimated surface energies, were 0.27 J/m² off (root mean square), but the 24 of a metal on a carbide, nitride or boride, mostly measured as liquid drops and then raised by 28% (the median by which the solid metals' calculated surface energies exceed their liquids' measured surface tensions), were 1.3 J/m² too high on average, and their differences hardly beat predicting none (1.15 against 1.26 J/m²). The work functions of 41 faces, nearly all of elements, were 0.31 eV off, and 0.11 eV too low on average. Works between other compounds, and the distance, are unchecked. About a fifth of the library was added after this comparison: most of its magnets, ordered alloys and semimetals, every crystal of over 24 atoms, and those with Pr, Nd or a noble gas.", "properties": {"work of separation": {"bar": "missed, with an error in a change of 1.18 J/m², against a bar of 0.45 and 1.44 for predicting no change", "least_change_taken_as_resolved": "1.45 J/m²"}, "contact potential": {"bar": "missed, with an error in a change of 0.41 eV, against a bar of 0.30 and 0.82 for predicting no change", "least_change_taken_as_resolved": "0.45 eV"}}}, "warnings": ["Nothing tests how far the two crystals would react in time, or whether this interface could be grown. Other faces, endings or oxygen contents can give very different values."], "caution": "Some of these results are doubtful; see the notes after them.", "substrate": {"formula": "YB6", "space_group": "Pm-3m", "lattice_lengths_A": [4.086, 4.086, 4.086], "face": "(111)", "cells_in_the_ending": 1, "outer_planes_before_relaxing": "B₃, Y at 0.5 Å, B₃ at 0.9 Å, B₃ at 2.4 Å", "on_the_relaxed_bare_face": "each element's outermost atom lies at a depth of 0.0 Å for B and 0.6 Å for Y", "bare_work_function_eV": 4.23}, "film": {"formula": "WN", "space_group": "P-6m2", "lattice_lengths_A": [2.845, 2.845, 2.888], "face": "(0001)", "cells_in_the_ending": 1, "outer_planes_before_relaxing": "W, N at 1.4 Å, W at 2.9 Å", "on_the_relaxed_bare_face": "each element's outermost atom lies at a depth of 0.0 Å for W and 1.4 Å for N", "note": "The lattice lengths are the unstrained crystal's, and the bare levels the strained film's.", "bare_work_function_eV": 5.21}, "fit": "4 cells of WN(0001) on 1 of YB₆(111), with [2-1-10] along [10-1], in 28.9 Å² and 67 atoms; the film is strained by +1.6% and +1.6% in the plane and −1.0% along its normal", "values": {"work_of_separation_J_per_m2": 5.5, "shortest_distance_across_A": 2.27, "contact_potential_eV": 0.98}, "standard_errors": {}, "definitions": {"work_of_separation_J_per_m2": "The energy to part the interface into two relaxed slabs, with the film still strained.", "shortest_distance_across_A": "The shortest distance between an atom of the substrate and one of the film.", "contact_potential_eV": "The film's work function less the substrate's, on the bare faces that join."}, "search": ["the learned potential PET-MAD, with D3's dispersion, relaxed 32 placings of 2 pairs of endings, and has a work of separation of 5.39 J/m² for this one", "YB₆ ends, before relaxing and in one cell of its face, in B₃, Y at 0.5 Å, B₃ at 0.9 Å, B₃ at 2.4 Å", "WN ends, before relaxing and in one cell of its face, in W, N at 1.4 Å, W at 2.9 Å"], "other_endings": [], "bonding": "shortest distance across 2.27 Å (W–B, the film's atom first); contacts within 1.17 times their covalent radii and 0.7 Å of both atoms' shortest: W–B 41.5 per nm² at 2.27–2.45 Å", "structure": {"cell_A": [[5.778, 0.0, 0.0], [-2.889, 5.004, 0.0], [0.0, 0.0, 35.84]], "symbols": "B B B Y B B B B B B Y B B B B B B Y B B B B B B Y B B B B B B Y B B B N W N W N W N W N W N W N W N W N W N W N W N W N W N W N W N W", "substrate_atoms": 35, "positions_from_the_learned_potential_A": [[4.98, 0.46, 7.01], [2.89, 4.08, 7.0], [0.8, 0.46, 7.0], [-0.01, 3.34, 7.59], [3.75, 1.17, 7.73], [2.89, 2.65, 7.73], [2.04, 1.18, 7.73], [2.03, 2.16, 9.19], [2.89, 0.67, 9.19], [3.75, 2.16, 9.19], [0.0, 0.0, 9.68], [0.88, 2.83, 10.12], [-0.0, 4.35, 10.12], [-0.88, 2.83, 10.12], [-0.87, 3.84, 11.53], [0.0, 2.33, 11.53], [0.87, 3.84, 11.53], [2.89, 1.67, 11.99], [-2.02, 4.5, 12.45], [-0.0, 1.0, 12.46], [2.02, 4.5, 12.46], [4.91, 0.5, 13.87], [2.89, 4.0, 13.86], [0.87, 0.5, 13.87], [0.0, 3.33, 14.71], [3.77, 1.16, 14.83], [2.89, 2.68, 14.83], [2.01, 1.16, 14.83], [1.97, 2.2, 16.23], [2.89, 0.61, 16.23], [3.81, 2.2, 16.23], [2.89, 4.99, 16.57], [0.91, 2.82, 17.38], [-0.0, 4.39, 17.39], [-0.91, 2.81, 17.39], [2.88, 0.01, 28.84], [-1.45, 4.17, 27.73], [-0.01, 5.0, 26.18], [-1.45, 4.17, 24.84], [-0.01, 5.0, 23.43], [-1.44, 4.16, 22.01], [-0.0, 4.97, 20.71], [-1.43, 4.16, 19.19], [4.32, 2.51, 28.84], [2.88, 1.67, 27.73], [4.32, 2.5, 26.18], [2.88, 1.67, 24.84], [4.32, 2.5, 23.43], [2.88, 1.66, 21.94], [-1.43, 2.51, 20.71], [2.89, 1.68, 18.26], [5.77, 0.01, 28.84], [1.44, 4.17, 27.73], [2.88, 5.0, 26.18], [1.44, 4.17, 24.84], [2.88, 5.0, 23.41], [1.43, 4.16, 22.01], [2.89, 5.0, 20.61], [1.43, 4.16, 19.19], [1.44, 2.51, 28.84], [-0.01, 1.67, 27.73], [1.44, 2.5, 26.18], [-0.01, 1.67, 24.84], [1.44, 2.5, 23.43], [-0.01, 1.68, 22.01], [1.42, 2.51, 20.71], [0.0, 1.68, 19.18]], "relaxed_positions_A": [[4.98, 0.46, 7.01], [2.89, 4.08, 7.0], [0.8, 0.46, 7.0], [-0.01, 3.34, 7.59], [3.75, 1.17, 7.73], [2.89, 2.65, 7.73], [2.04, 1.18, 7.73], [2.03, 2.16, 9.19], [2.89, 0.67, 9.19], [3.75, 2.16, 9.19], [0.0, 0.0, 9.68], [0.88, 2.83, 10.12], [-0.0, 4.35, 10.12], [-0.88, 2.83, 10.12], [-0.87, 3.84, 11.53], [0.0, 2.33, 11.53], [0.87, 3.84, 11.53], [2.89, 1.67, 11.99], [-2.02, 4.5, 12.47], [-0.0, 1.0, 12.47], [2.02, 4.5, 12.47], [4.91, 0.5, 13.89], [2.89, 4.0, 13.89], [0.87, 0.5, 13.89], [-0.0, 3.34, 14.77], [3.77, 1.16, 14.86], [2.89, 2.67, 14.86], [2.02, 1.16, 14.86], [1.97, 2.2, 16.28], [2.89, 0.61, 16.29], [3.81, 2.2, 16.28], [2.9, 4.99, 16.58], [0.9, 2.81, 17.42], [-0.0, 4.38, 17.42], [-0.9, 2.82, 17.42], [2.88, 0.01, 28.91], [-1.46, 4.18, 27.8], [-0.01, 5.01, 26.25], [-1.46, 4.17, 24.9], [-0.01, 5.01, 23.5], [-1.43, 4.16, 22.09], [-0.01, 4.98, 20.78], [-1.43, 4.16, 19.26], [4.32, 2.51, 28.91], [2.88, 1.68, 27.8], [4.32, 2.51, 26.25], [2.88, 1.67, 24.9], [4.32, 2.5, 23.5], [2.88, 1.67, 22.02], [-1.43, 2.52, 20.78], [2.89, 1.67, 18.29], [5.77, 0.01, 28.91], [1.43, 4.18, 27.8], [2.88, 5.01, 26.25], [1.43, 4.17, 24.9], [2.88, 5.0, 23.47], [1.41, 4.16, 22.09], [2.88, 5.01, 20.62], [1.42, 4.16, 19.26], [1.43, 2.51, 28.91], [-0.01, 1.68, 27.8], [1.43, 2.51, 26.25], [-0.01, 1.67, 24.9], [1.45, 2.5, 23.5], [-0.01, 1.7, 22.09], [1.41, 2.52, 20.78], [-0.01, 1.68, 19.26]], "largest_force_eV_per_A": 0.065}, "notes_on_the_results": {"warnings": ["The crystals have begun to react or mix, and the values include that. These atoms have lost at least half of their shortest bonds to their own crystal, and are bonded to the other: 1 W of WN (from N to B)."]}, "run_times": ["structure search with the learned potential PET-MAD and D3 (67 atoms): 161 s on 16 vCPUs (AMD EPYC).", "r²SCAN+rVV10 relaxation of a slab in our DFT code, 3 runs (32 to 67 atoms): 48 to 77 s each on 16 vCPUs (AMD EPYC, Intel Xeon).", "r²SCAN+rVV10 single point of a slab in our DFT code, 3 runs (32 to 67 atoms): 17 to 81 s each on 16 vCPUs (AMD EPYC, Intel Xeon)."]}